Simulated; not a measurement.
{"formula": "K3Ge(OH)S3·H2O", "space_group": "P-1", "property": "point defect", "of": {"defect": "H vacancy", "site": ["H", "2i", 0.3556, 0.0796, 0.3751]}, "method": {"name": "HSE06 supercell at one k-point, with the atoms held where r²SCAN left them after a search in PBEsol, and corrected for its size", "program": "VASP 6.6.1, with our DFT code for the band gap and the permittivities, and pydefect 0.10.1 for the correction"}, "notes": ["The remaining notes are on the crystal's structure and ground state.", "The gap in r²SCAN is typically 20 to 30% too narrow, by our tests."], "caution": "Some of these results are doubtful; see the notes after them.", "values": {"stable_charges": null, "transition_levels": null}, "structure": {"cell": {"a": 6.683, "b": 7.471, "c": 10.013, "alpha": 87.54, "beta": 82.14, "gamma": 69.63}, "sites": [["K", "2i", 0.1111, 0.3785, 0.2272], ["K", "2i", 0.2524, 0.7367, 0.4432], ["K", "2i", 0.2597, 0.8573, 0.0594], ["Ge", "2i", 0.3062, 0.1111, 0.7253], ["O", "2i", 0.3997, 0.0032, 0.2915], ["O", "2i", 0.4577, 0.5071, 0.2101], ["H", "2i", 0.3556, 0.0796, 0.3751], ["H", "2i", 0.4365, 0.4328, 0.8279], ["H", "2i", 0.4462, 0.6199, 0.7652], ["S", "2i", 0.1645, 0.8863, 0.7432], ["S", "2i", 0.2293, 0.2967, 0.5506], ["S", "2i", 0.2292, 0.271, 0.9148]], "relaxed_in": "r²SCAN", "starting_structure": "a calculated one from the Materials Project"}, "ground_state": {"method": "r²SCAN", "program": "our DFT code", "energy_above_hull_meV_per_atom": 0, "magnetic_order": "none"}, "notes_on_the_results": {"notes": ["Charges from +1 to −1 were calculated, in a supercell of 72 atoms whose images lie 11.6 Å apart. There, at one mean-value k-point, away from Γ, VASP relaxed seven defect structures with PBEsol, and then, with r²SCAN, the best at each charge that the defect held. A relaxation stops, often at its first step in the second functional, once it is predicted to gain under 4 meV more in the first or 8 meV in the second, and that gain is counted. One that runs out of steps may have up to 50 meV left. The size correction (after Kumagai and Oba) uses a static permittivity of 6.3 to 11.6 by axis. Of three sites it is on the one that is lowest at a charge of −1, by 0.03 and 0.16 eV in PBEsol. Its other charges were started only there, and on another site its levels may differ.", "VASP then ran HSE06 on three of the defect's structures and on the perfect cell, with the atoms held. Those are the states that were stable in r²SCAN or might become so, and the hybrid hasn't tested any other charge. The valence-band top is the perfect cell's highest level, moved by r²SCAN's step from its k-point to the true top, and the gap of 4.3 eV is HSE06's by our DFT code.", "Its levels in HSE06 aren't settled, since not every run finished soundly.", "Counting from the valence-band top, the study from r²SCAN's energies, in the same gap, has (+1/0) at 0.05 eV; (0/−1) at 0.97 eV. Not all of that study's levels are settled.", "These further numbers aren't settled. By HSE06's own states, at 0 and −1, (0/−1) lies 0.82 eV above the valence-band top."], "on_the_method": {"known_error": "This sort of defect wasn't checked systematically, but donors' levels deeper than 0.1 eV were 0.3 eV from measured ones on average, and anion vacancies' 0.5 eV."}}, "run_times": {"this_property": ["Our DFT code, r²SCAN single point (24 atoms, 24 k-points): 13 s on 4 vCPUs (Intel Xeon).", "Our DFT code, HSE06 single point (24 atoms, 12 k-points): 52 s on 16 vCPUs (AMD EPYC).", "Our DFT code, r²SCAN single point with band energies (24 atoms, 48 k-points, bands at 4 k-points): 10 s on 16 vCPUs (Intel Xeon).", "Our DFT code, r²SCAN DFPT Γ-point phonons, permittivity and Born charges with their ground state (24 atoms, 24 k-points, further k-points of its own for the field's response): 80 s on 16 vCPUs (Intel Xeon).", "pydefect, finite-size charge corrections, 7 runs: 2 to 3 s each on 4 vCPUs, summing to 18 s.", "Its runs, timed or not, include those on the perfect crystal, and the semilocal search for the defect's structures."]}}